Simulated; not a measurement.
{"material": "AlN with Zn on 6.25% of the cation sites and W on 2.08% of the cation sites, stress-free", "wanted": "its permittivity, stiffness and piezoelectric constants", "series": ["AlN with 3n Zn on cation sites and n W on cation sites, in a cell of 48 formula units, stress-free: the number n changes"], "method": "Plane-wave PAW DFT in our DFT code, at 0 K, in a neutral periodic cell of 48 formula units, Al44Zn3WN48, with a smooth cutoff centred at 570 eV (510 in HSE06). Structures were searched with the learned potential PET-MAD, and relaxed on the forces of r²SCAN+rVV10. The cations are in one fixed quasi-random arrangement. The cell's a and c are relaxed, and it keeps its hexagonal shape. Values in r²SCAN, PBEsol, LDA and HSE06 are each relaxed again in that functional, on its own lattice. Gaps are between the last filled and the first empty level on four k-points that include Γ, after a search for lower electronic states. Optical permittivities and Born charges are by perturbation theory, on k-points that our DFT code refines. The ions' harmonic response, the stiffness and the Berry phases are by finite differences on the k-point (¼, ¼, ¼), and in HSE06 on those four points.", "definitions": "Permittivities are relative and at fixed strain, stiffnesses are at fixed field, and piezoelectric constants are the proper ones. All are those of one domain, with no part from moving walls, hopping defects or a change of phase. Axis 3 is c, from a cation to the anion that it bonds along c, and the tensors are averaged about it. d33f = e33/C33 and e31f = e31 − e33·C13/C33 are a clamped film's, kt² = e33²/(e33² + ε₀·ε33·C33), and the sound speed is the longitudinal one at open circuit. The effective polar frequency is that at which one vibration with all the Born charges' strength would give the ions' part of the permittivity. The shifts are means along axis 3, for a field or a strain along it, and linearity is tested only there. Coordinations are Hoppe's effective ones.", "known_errors": ["Mean errors of r²SCAN+rVV10 against measurements at room temperature, with marks that were set beforehand: undoped wurtzites' stiffness, 5% on 15 values (mark 10%); undoped wurtzites' piezoelectric constants, 17% on 6 values (mark 20%); undoped wurtzites' static permittivity, 8% on 5 values (mark 15%); AlScN's stiffness, 5% on 14 values (mark 10%) and 8% on 6 changes with doping (mark 50%); AlScN's piezoelectric constants e, 10% on 11 values (mark 20%) and 22% on 2 changes with doping (mark 50%); AlScN's piezoelectric constants d, 13% on 7 values (mark 30%); d33 in wurtzite alloys other than AlScN, 57% on 4 values (mark 30%), which misses; their gain in d33, 37% on 6 changes with doping (mark 50%); AlN alloys' coupling, 36% on 7 values (mark 30%) and 65% on 2 changes with doping (mark 50%), which misses; AlN alloys' sound speed, 6% on 5 values (mark 7%) and 20% on 3 changes with doping (mark 50%); AlN alloys' static permittivity, 19% on 8 values (mark 20%); wurtzites' optical permittivity, 12% on 11 values (mark 10%) and 37% on 5 changes with doping (mark 50%), which misses.", "For AlN and its alloys alone, the sizes were off by these amounts: static permittivity −35 to +15% (9 values); constants e −13 to +24% (14 values); constants d −22 to +28% (9 values); coupling −4 to +94% (7 values); stiffness −16 to +14% (19 values); optical permittivity −6 to −3% (3 values).", "Most alloys' measured values are films' or resonators', and laboratories differ by up to about half, so that error may not all be the method's. Strained films, GaN's piezoelectric constants and hosts other than AlN, GaN and ZnO weren't checked against measurements.", "Against denser k-meshes, in three alloys, the semilocal permittivities, stiffnesses and e33 moved by 0.2% at most, and the shears' e by under 2%.", "In 8 polar cells VASP, along our DFT code's patterns of shifts, differed on average by 12.6% in the ions' part of ε33, 1.2% in e33 and 0.3% in C33.", "In 12 nitride alloys, the standard deviation between two or three quasi-random arrangements was 0 to 8% in e33, 1 to 12% in d33f and 0 to 5% in ε33."], "phases": {"wurtzite": {"static_permittivity_33": {"r²SCAN+rVV10": 10.09, "r²SCAN": 10.12, "PBEsol": 10.88, "LDA": 10.61, "HSE06": 10.07}, "static_permittivity_11": {"r²SCAN+rVV10": 8.24, "r²SCAN": 8.27, "PBEsol": 8.8, "LDA": 8.59, "HSE06": 8.19}, "optical_permittivity_33": {"r²SCAN+rVV10": 4.72, "r²SCAN": 4.7, "PBEsol": 5.17, "LDA": 5.08, "HSE06": 4.55}, "optical_permittivity_11": {"r²SCAN+rVV10": 4.44, "r²SCAN": 4.43, "PBEsol": 4.83, "LDA": 4.75, "HSE06": 4.33}, "e33_C_per_m2": {"r²SCAN+rVV10": 1.54, "r²SCAN": 1.48, "PBEsol": 1.63, "LDA": 1.72, "HSE06": 1.53}, "e31_C_per_m2": {"r²SCAN+rVV10": -0.6, "r²SCAN": -0.57, "PBEsol": -0.64, "LDA": -0.67, "HSE06": -0.6}, "e15_C_per_m2": {"r²SCAN+rVV10": -0.3, "r²SCAN": -0.28, "PBEsol": -0.32, "LDA": -0.34, "HSE06": -0.3}, "d33_pm_per_V": {"r²SCAN+rVV10": 5.8, "r²SCAN": 5.5, "PBEsol": 6.9, "LDA": 7.0, "HSE06": 5.9}, "d31_pm_per_V": {"r²SCAN+rVV10": -2.3, "r²SCAN": -2.2, "PBEsol": -2.8, "LDA": -2.8, "HSE06": -2.4}, "d15_pm_per_V": {"r²SCAN+rVV10": -2.6, "r²SCAN": -2.5, "PBEsol": -3.1, "LDA": -3.2, "HSE06": -2.6}, "d33f_pm_per_V": {"r²SCAN+rVV10": 4.39, "r²SCAN": 4.21, "PBEsol": 5.06, "LDA": 5.11, "HSE06": 4.41}, "e31f_C_per_m2": {"r²SCAN+rVV10": -1.07, "r²SCAN": -1.02, "PBEsol": -1.18, "LDA": -1.25, "HSE06": -1.08}, "thickness_coupling_kt2_percent": {"r²SCAN+rVV10": 7.0, "r²SCAN": 6.5, "PBEsol": 7.9, "LDA": 8.6, "HSE06": 7.0}, "C33_GPa": {"r²SCAN+rVV10": 351, "r²SCAN": 350, "PBEsol": 322, "LDA": 337, "HSE06": 347}, "C11_GPa": {"r²SCAN+rVV10": 387, "r²SCAN": 386, "PBEsol": 360, "LDA": 377, "HSE06": 386}, "C12_GPa": {"r²SCAN+rVV10": 140, "r²SCAN": 137, "PBEsol": 135, "LDA": 143, "HSE06": 139}, "C13_GPa": {"r²SCAN+rVV10": 108, "r²SCAN": 105, "PBEsol": 107, "LDA": 114, "HSE06": 109}, "C44_GPa": {"r²SCAN+rVV10": 113, "r²SCAN": 114, "PBEsol": 103, "LDA": 107, "HSE06": 114}, "sound_speed_along_c_km_per_s": {"r²SCAN+rVV10": 10.13, "r²SCAN": 10.12, "PBEsol": 9.79, "LDA": 9.93, "HSE06": 10.08}, "gap_eV": {"r²SCAN+rVV10": 1.86, "r²SCAN": 1.88, "PBEsol": 1.62, "LDA": 1.58, "HSE06": 2.9}, "lattice_constants_A": {"r²SCAN+rVV10": [3.122, 4.993], "r²SCAN": [3.126, 5.0], "PBEsol": [3.131, 5.001], "LDA": [3.106, 4.96], "HSE06": [3.124, 4.99]}, "what_explains_them_in_r²SCAN+rVV10": {"c_over_a": 1.599, "mean_u": 0.3825, "least_and_most_buckling_of_a_column_A": [0.46, 0.62], "volume_per_cation_site_A3": 21.08, "density_g_per_cm3": 3.676, "by_element": {"Al": {"coordination": 4.0, "bond_A": 1.889, "bader_charge_e": 2.5, "born_charge_11_33_e": [2.57, 2.72], "shift_against_N_pm_per_MV_per_cm": 0.22, "shift_against_N_pm_per_percent_of_strain": 0.93}, "Zn": {"coordination": 3.9, "bond_A": 2.013, "bader_charge_e": 1.1, "born_charge_11_33_e": [1.77, 1.87], "shift_against_N_pm_per_MV_per_cm": 0.31, "shift_against_N_pm_per_percent_of_strain": 0.69}, "W": {"coordination": 4.0, "bond_A": 1.871, "bader_charge_e": 2.51, "born_charge_11_33_e": [3.37, 4.59], "shift_against_N_pm_per_MV_per_cm": 0.25, "shift_against_N_pm_per_percent_of_strain": 2.63}, "N": {"coordination": 3.9, "bond_A": 1.894, "bader_charge_e": -2.41, "born_charge_11_33_e": [-2.53, -2.71]}}, "effective_polar_frequency_11_33_per_cm": [653, 586], "ions'_part_of_the_permittivity_33": {"linear": 5.38, "between fields of ±1 MV/cm": 5.37}, "with_the_ions_clamped": {"e33_C_per_m2": -0.48, "C33_GPa": 463}, "ions'_part_of_e33_C_per_m2": {"linear": 2.02, "between strains of ±0.5%": 2.02}}}}, "changes": {"from": "AlN, stress-free", "the wurtzite phase's static permittivity along c": {"r²SCAN+rVV10": 0.94, "r²SCAN": 0.95, "PBEsol": 1.09, "LDA": 1.08, "HSE06": 0.92, "methods_agree_on_the_sign": "yes"}, "the wurtzite phase's e33, in C/m²": {"r²SCAN+rVV10": 0.03, "r²SCAN": 0.02, "PBEsol": 0.04, "LDA": 0.08, "HSE06": 0.0, "methods_agree_on_the_sign": "too close to tell"}, "the wurtzite phase's d33 with its plane clamped, in pm/V": {"r²SCAN+rVV10": 0.47, "r²SCAN": 0.4, "PBEsol": 0.58, "LDA": 0.68, "HSE06": 0.39, "methods_agree_on_the_sign": "yes"}, "the wurtzite phase's thickness coupling kt², in %": {"r²SCAN+rVV10": 0.2, "r²SCAN": 0.1, "PBEsol": 0.3, "LDA": 0.7, "HSE06": -0.1, "methods_agree_on_the_sign": "too close to tell"}, "the wurtzite phase's C33, in GPa": {"r²SCAN+rVV10": -33, "r²SCAN": -34, "PBEsol": -32, "LDA": -34, "HSE06": -34, "methods_agree_on_the_sign": "yes"}}, "r²SCAN+rVV10_structure_of_the_wurtzite_phase": {"cell_A": [[9.367, 0.0, 0.0], [0.0, 10.816, 0.0], [0.0, 0.0, 9.986]], "fractional_positions": {"Al": "0.9996 0.9998 0.0013; 0.1654 0.2495 0.0022; 0.0008 0.1655 0.2513; 0.1645 0.4157 0.2516; 0.0001 0.9988 0.4987; 0.1659 0.2500 0.4982; 0.0001 0.1650 0.7496; 0.1591 0.4138 0.7524; 0.9999 0.5016 0.0019; 0.1651 0.7506 0.0022; 0.9996 0.6678 0.2506; 0.1658 0.9158 0.2507; 0.9995 0.5007 0.4981; 0.1660 0.7516 0.4975; 0.0006 0.6680 0.7504; 0.1658 0.9168 0.7507; 0.3329 0.9980 0.0003; 0.5002 0.2420 0.0052; 0.3308 0.1654 0.2512; 0.5011 0.4155 0.2518; 0.4999 0.2468 0.4881; 0.3246 0.1608 0.7532; 0.3263 0.5043 0.0043; 0.5002 0.7512 0.0021; 0.3342 0.6700 0.2511; 0.4996 0.9160 0.2509; 0.5007 0.7520 0.4990; 0.3320 0.6764 0.7522; 0.4992 0.9184 0.7513; 0.6675 0.9980 0.0016; 0.8345 0.2493 0.0024; 0.6681 0.1649 0.2502; 0.8338 0.4154 0.2500; 0.6672 0.9975 0.4983; 0.8340 0.2492 0.4981; 0.6737 0.1610 0.7519; 0.8409 0.4137 0.7521; 0.6751 0.5044 0.0050; 0.8351 0.7516 0.0018; 0.8346 0.9164 0.2505; 0.6699 0.5014 0.4889; 0.8343 0.7508 0.4994; 0.6680 0.6762 0.7496; 0.8349 0.9173 0.7499", "Zn": "0.3328 0.9977 0.4996; 0.3303 0.5020 0.4849; 0.6662 0.6692 0.2528", "W": "0.4997 0.4160 0.7451", "N": "0.0001 0.0017 0.1899; 0.1655 0.2501 0.1900; 0.9991 0.1657 0.4420; 0.1551 0.4122 0.4388; 0.0000 0.0006 0.6909; 0.1662 0.2507 0.6916; 0.9997 0.1672 0.9398; 0.1661 0.4166 0.9413; 0.9991 0.4999 0.1903; 0.1662 0.7485 0.1899; 0.9992 0.6654 0.4417; 0.1554 0.9125 0.4369; 0.9997 0.5006 0.6908; 0.1657 0.7500 0.6905; 0.0003 0.6659 0.9396; 0.1650 0.9160 0.9418; 0.3322 0.0009 0.1900; 0.4997 0.2486 0.1914; 0.3320 0.1764 0.4379; 0.5109 0.4119 0.4429; 0.3325 0.9992 0.7042; 0.4987 0.2488 0.6923; 0.3330 0.1683 0.9419; 0.5006 0.4154 0.9344; 0.3339 0.4989 0.1918; 0.4908 0.7547 0.1859; 0.3337 0.6771 0.4391; 0.5107 0.9130 0.4374; 0.3343 0.4999 0.7055; 0.4991 0.7514 0.6930; 0.3327 0.6666 0.9401; 0.5016 0.9172 0.9412; 0.6676 0.0006 0.1901; 0.8345 0.2486 0.1917; 0.6681 0.1652 0.4417; 0.8339 0.4157 0.4419; 0.6670 0.9997 0.6908; 0.8327 0.2503 0.6907; 0.6669 0.1670 0.9404; 0.8342 0.4161 0.9397; 0.6664 0.4888 0.1875; 0.8433 0.7552 0.1874; 0.6680 0.6662 0.4575; 0.8338 0.9168 0.4415; 0.6668 0.4998 0.6943; 0.8359 0.7514 0.6920; 0.6673 0.6665 0.9389; 0.8335 0.9176 0.9393"}}, "run_times": ["one phase's search with PET-MAD, and its r²SCAN+rVV10 relaxations in our DFT code, 2 runs (96 atoms): 101 to 323 s each on 8 vCPUs (AMD EPYC, Intel Xeon).", "r²SCAN+rVV10 relaxations and responses to fields and strains, for 1 phase, in our DFT code (96 atoms): 576 s on 16 vCPUs (AMD EPYC).", "the phases relaxed again in r²SCAN, in our DFT code, with steps from PET-MAD (96 atoms): 82 s on 8 vCPUs (Intel Xeon).", "r²SCAN relaxations and responses to fields and strains, for 1 phase, in our DFT code (96 atoms): 350 s on 16 vCPUs (AMD EPYC).", "the phases relaxed again in PBEsol, in our DFT code, with steps from PET-MAD (96 atoms): 71 s on 8 vCPUs (Intel Xeon).", "PBEsol relaxations and responses to fields and strains, for 1 phase, in our DFT code (96 atoms): 647 s on 16 vCPUs (Intel Xeon).", "the phases relaxed again in LDA, in our DFT code, with steps from PET-MAD (96 atoms): 84 s on 8 vCPUs (Intel Xeon).", "LDA relaxations and responses to fields and strains, for 1 phase, in our DFT code (96 atoms): 375 s on 16 vCPUs (Intel Xeon).", "HSE06 relaxations and responses to fields and strains, for 1 phase, in our DFT code (96 atoms): 4,082 s on 16 vCPUs (Intel Xeon)."]}